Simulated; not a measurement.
{"formula": "Ra2CmF8", "space_group": "C2/m", "property": "relaxed structure and formation energy", "method": {"name": "r²SCAN", "program": "dft", "known_error": "On compounds of Pa to Cm in our tests, with or without rVV10, it missed over 50 measured formation enthalpies by 0.07 to 0.08 eV per atom and 147 volumes by 2.2% on average."}, "notes": ["DFT took every step of the relaxation. No distortion of lower symmetry was looked for, except any that an order of spins or orbitals brings, so the crystal may be unstable against one.", "The values with spin–orbit coupling rest on a further run, with no atom moved and the spins started along c. All the others leave it out. With Pa to Cm we haven't tested the coupling's effect on the formation energy against measurement, and it can differ much between functionals and between programs.", "The hull is built from a list of measured and predicted phases of these elements, in the same method. Most of those were relaxed by a learned potential and then loosely by DFT, which in a few left the potential's cell as it was.", "In our tests the cohesive energies of Th to Cm missed by up to 1 eV per atom.", "The density takes Cm's mass number as 247.", "A label such as F1 counts that element's sites, in the structure's order.", "The formation energy is relative to bcc Ra, antiferromagnetic distorted double hcp Cm and F₂ molecules.", "Our list of phases has no other structure of this formula, so none was compared.", "Nearly all the compounds of Cm and Ra from which the hull is built are copies of like elements' compounds, so a missing competing phase is likelier than usual.", "A partly filled 5f shell has several states in r²SCAN, and a calculation can end in one that is up to 0.1 eV per atom above the lowest, with another gap and another ranking of the magnetic orders.", "The moments on curium are the spins alone, without the orbital moment, which opposes the spin and is usually as large or larger. The real moments on curium, and their order, may be quite different, or they may vanish.", "Radium and curium have no stable isotopes, so this crystal is radioactive.", "r²SCAN can choose the wrong magnetic order, or give one to a crystal that really has none."], "caution": "Some of these results are doubtful; see the notes after them.", "structure": {"cell": {"a": 16.75, "b": 4.244, "c": 5.499, "beta": 107.8}, "sites": [["Ra", "4i", 0.3312, 0, 0.3222], ["Cm", "2a", 0, 0, 0], ["F", "4i", 0.0907, 0, 0.3758], ["F", "4i", 0.119, 0, 0.9257], ["F", "4i", 0.2729, 0, 0.7557], ["F", "4i", 0.4887, 0, 0.2069]], "relaxed_in": "r²SCAN", "before_relaxation": {"source": "a guess, made by putting other elements into another crystal's structure, with its cell estimated from like compounds, by learned potentials and a fit to DFT's volumes", "space_group": "C2/m", "cell": {"a": 15.56, "b": 4.412, "c": 5.596, "beta": 109.79}, "sites": [["Ra", "4i", 0.3261, 0, 0.3183], ["Cm", "2a", 0, 0, 0], ["F", "4i", 0.0944, 0, 0.3826], ["F", "4i", 0.1259, 0, 0.9219], ["F", "4i", 0.277, 0, 0.7444], ["F", "4i", 0.4867, 0, 0.2074]]}}, "values": {"formation_energy_eV_per_atom": -3.84, "energy_above_hull_meV_per_atom": 1, "cohesive_energy_eV_per_atom": 5.09, "band_gap_eV": 0.51, "gap_is_direct": false, "least_direct_gap_eV": 0.57, "density_g_per_cm3": 7.59, "volume_Å3_per_atom": 16.92, "magnetic_order": "ferromagnetic", "kind_of_order_is_decided_in_this_method": false, "net_moment_μB_per_formula_unit": 6.0, "formation_energy_with_spin_orbit_eV_per_atom": -3.857, "band_gap_with_spin_orbit_eV": 0.45, "dimensions_of_bonding": 3, "is_polar": false, "nearest_neighbours_Å": {"Cm–F": 2.15, "F–F": 2.42, "Ra–F": 2.7}, "neighbours": {"Ra": "10 F at 2.70 to 3.32 Å [1 more F at 3.56 Å]", "Cm": "8 F (2 at 2.15, 2 at 2.16 and 4 at 2.44 Å) [distorted CmF₈ cube]", "F1": "1 Cm at 2.16 Å and 2 Ra at 2.76 Å", "F2": "1 Cm at 2.15 Å and 2 Ra at 2.78 Å", "F3": "4 Ra (2 at 2.70, 1 at 2.84 and 1 at 2.97 Å)", "F4": "1 F at 2.42 Å, 2 Cm at 2.44 Å and 2 Ra at 2.89 and 3.32 Å"}, "lowest_mixture_of_other_formulas": [{"formula": "RaCmF6", "space_group": "P-1", "share_of_atoms": 0.727, "formation_energy_eV_per_atom": -3.755, "structure_is_by_analogy": true}, {"formula": "RaF2", "space_group": "Fm-3m", "share_of_atoms": 0.273, "formation_energy_eV_per_atom": -4.072}], "energy_above_that_mixture_meV_per_atom": 1}, "notes_on_the_results": {"notes": ["Through its 10 F, Ra shares faces with 2 Ra, edges with 5 Ra and 4 Cm, and corners with 2 Ra. Through its 8 F, Cm shares edges with 8 Ra and 2 Cm.", "The relaxed crystal is itself among the listed phases, one built by analogy with a form of Ba₂CeF₈.", "The magnetic order is undecided, since the lowest states are too close to rank with confidence.", "The gap depends on the order: in r²SCAN and on the same k-points, another state, with opposed spins and no net moment, has a gap that is 0.05 eV wider.", "The band gap is indirect, from Γ to the zone-boundary point k = (1, 0, −0.5). Both edges of the gap belong to the majority spin. The least direct gap within one spin lies at the zone-boundary point k = (1, 0, −0.5). r²SCAN puts the filled 5f levels of curium too high and the empty ones too low, so the real gap may be much wider than r²SCAN's, as it was by 1.5 to 2 eV in our tests of three dioxides. Here k is in the reciprocal axes of the conventional cell.", "Spin–orbit coupling changes the gap by at most a third, and on average narrows the direct gaps by under a third of the least one, so the bands are taken not to be inverted by it."]}, "run_times": {"relaxation_and_ground_state": ["r²SCAN single point, 3 runs (11 atoms, spin-polarised): from 53 s (48 k-points) to 80 s (120 k-points, light settings) on 4 vCPUs (Intel Xeon), summing to 3.5 min.", "r²SCAN single point, 16 runs (spin-polarised): from 9 s (11 atoms, 200 k-points, light settings) to 53 s (22 atoms, 120 k-points, light settings) on 16 vCPUs, summing to 6.9 min.", "r²SCAN relaxation, 4 runs (spin-polarised): from 59 s (11 atoms, 120 k-points, 2 steps) to 7.7 min (22 atoms, 60 k-points, 14 steps) on 16 vCPUs (Intel Xeon), summing to 12 min.", "r²SCAN single point with band energies, 2 runs (11 atoms, 240 k-points, spin-polarised): 37 s (bands at 11 k-points) and 83 s (bands at 182 k-points) on 16 vCPUs (Intel Xeon).", "r²SCAN single point with band energies (11 atoms, 72 k-points, bands at 16 k-points, spin-polarised): 86 s on 4 vCPUs (Intel Xeon).", "r²SCAN+SOC single point with band energies, 2 runs (11 atoms, 72 k-points): 2.0 min (bands at 16 k-points) and 6.2 min (with a search for the band edges over many further k-points) on 16 vCPUs (Intel Xeon).", "Together these used 8.2 vCPU-hours."]}}